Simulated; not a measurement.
{"formula": "Cr4RhIr7", "space_group": "P-1", "property": "Mössbauer parameters", "of": {"nucleus": "193Ir"}, "method": {"name": "r²SCAN", "program": "dft", "known_error": "These runs use the DFT code's usual PAW data, as the ground state did."}, "notes": ["The hyperfine field rests on the calculated magnetic order, leaves out its orbital and dipolar parts, which can be as large, and isn't given as a value. It has hardly been tested at this nucleus, and may be several times off.", "Spin–orbit coupling is left out, which can move the gradients at and beside Ir. In our tests it moved some heavy elements' by next to nothing, and Bi's in Bi₂Se₃ by over half.", "The gradients are those of the magnetic state, whose order, uneven filling of the orbitals or slight distortion can give a site a gradient or an asymmetry that the structure's symmetry forbids.", "The remaining notes are on the crystal's structure and ground state.", "r²SCAN puts the magnetic metals Cr, Fe and Co too low in energy beside many of their compounds, so one that has been made can seem unstable, most of all where that element is among its competing phases.", "r²SCAN can give a metal moments that are too large, or that the real one lacks, and can choose the wrong order.", "r²SCAN's large moments on Cr made several metals' volumes over 5% too large in our tests."], "caution": "Some of these results are doubtful; see the notes after them.", "values": {"sites": {"Ir1": {"isomer_shift_mm_per_s": 0.7, "quadrupole_splitting_mm_per_s": 1.01, "Vzz_1e21_V_per_m2": 6.1, "asymmetry": 0.68, "Vzz_axis": "at 38° to its shortest bond (to Cr)", "contact_hyperfine_field_T": null}, "Ir2": {"isomer_shift_mm_per_s": 0.86, "quadrupole_splitting_mm_per_s": -0.62, "Vzz_1e21_V_per_m2": -3.75, "asymmetry": 0.64, "Vzz_axis": "at 42° to its shortest bond (to Cr)", "contact_hyperfine_field_T": null}, "Ir3": {"isomer_shift_mm_per_s": 0.78, "quadrupole_splitting_mm_per_s": 0.96, "Vzz_1e21_V_per_m2": 5.83, "asymmetry": 0.63, "Vzz_axis": "at 67° to its shortest bond (to Cr)", "contact_hyperfine_field_T": null}, "Ir4": {"isomer_shift_mm_per_s": 0.57, "quadrupole_splitting_mm_per_s": -0.3, "Vzz_1e21_V_per_m2": -1.85, "asymmetry": 0.44, "Vzz_axis": "along its bonds to Cr and Ir", "contact_hyperfine_field_T": null}}, "mean_isomer_shift_mm_per_s": 0.73}, "structure": {"cell": {"a": 4.699, "b": 5.376, "c": 7.207, "alpha": 68.73, "beta": 77.63, "gamma": 90.2}, "sites": [["Cr", "2i", 0.2207, 0.3408, 0.3342], ["Cr", "2i", 0.2708, 0.9177, 0.6688], ["Rh", "1a", 0, 0, 0], ["Ir", "1c", 0, 0.5, 0], ["Ir", "2i", 0.2221, 0.8352, 0.341], ["Ir", "2i", 0.2815, 0.4183, 0.6632], ["Ir", "2i", 0.4949, 0.248, 0.0062]], "relaxed_in": "r²SCAN", "starting_structure": "a calculated one from the Alexandria database"}, "ground_state": {"method": "r²SCAN", "program": "dft", "energy_above_hull_meV_per_atom": 79, "magnetic_order": "ferrimagnetic", "kind_of_order_is_decided_in_this_method": false}, "notes_on_the_results": {"notes": ["The parameters are for atoms at rest. Velocities are for the γ ray of 73 keV. The splitting has the sign of eQVzz, for the ground level's tabulated quadrupole moment Q of +751 mb (Stone, IAEA, INDC(NDS)-0833, 2021). A site's number counts its element's sites in the structure's order.", "At Ir1 the calculation gives a contact hyperfine field of −8.4 T, counted as positive along the crystal's net spin moment.", "At Ir2 the calculation gives a contact hyperfine field of −10.3 T, counted as positive along the crystal's net spin moment.", "At Ir3 the calculation gives a contact hyperfine field of +21.2 T, counted as positive along the crystal's net spin moment.", "At Ir4, a coarser mesh of k-points changes the quadrupole splitting by 0.02 mm/s.", "At Ir4 the calculation gives a contact hyperfine field of +17.8 T, counted as positive along the crystal's net spin moment.", "By Löwdin's projections in the DFT code, Ir1's d orbitals hold 7.88 electrons, and dxy + dx²−y² − (dxz + dyz)/2 − dz² is −0.01, with z along the axis of Vzz; Ir2's d orbitals hold 7.91 electrons, and dxy + dx²−y² − (dxz + dyz)/2 − dz² is +0.05, with z along the axis of Vzz; Ir3's d orbitals hold 7.89 electrons, and dxy + dx²−y² − (dxz + dyz)/2 − dz² is +0.05, with z along the axis of Vzz. These counts move charge from anions to cations, so they compare only between sites with like neighbours, and to about 0.03 electron. A positive imbalance makes Vzz more positive, but uneven p orbitals, which aren't counted, often outweigh it.", "The isomer shift is against Ir metal, from the density at the nucleus by a straight line that is fitted to the measured shifts of 7 sites. So few sites make the known error itself unsure, and five of them are complex ions, which we calculated in salts of our own choice.", "The remaining notes are on the crystal's structure and ground state.", "The magnetic order is undecided, since the lowest states are too close to rank with confidence."]}, "run_times": {"this_property": ["r²SCAN single point with electric field gradients (12 atoms, 1,260 k-points, spin-polarised): 6.8 min on 16 vCPUs (Intel Xeon).", "r²SCAN single point with electric field gradients on a coarser k-mesh as a check (12 atoms, 630 k-points, spin-polarised): 3.3 min on 16 vCPUs (Intel Xeon).", "r²SCAN single point (12 atoms, 672 k-points, spin-polarised): 2.5 min on 16 vCPUs (AMD EPYC).", "Together these used 3.4 vCPU-hours."]}}